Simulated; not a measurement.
{"formula": "Pb2EuAl3O8", "space_group": "Pn-3m", "property": "refractive index and optical absorption", "method": {"name": "r²SCAN by independent particles, moved to HSE06's gap, without excitons, local fields, phonons or spin–orbit coupling", "program": "dft", "known_error": "We have no test on magnets, and in our tests on 54 other crystals with direct gaps over 1.2 eV, it missed the refractive index measured below the gap by 3% on average."}, "notes": ["Spin–orbit coupling, which is left out, splits a partly filled f shell, and may change the gap and this spectrum markedly.", "The onsets share the error of HSE06's gap. We have no test on trivalent europium, whose empty 4f level may set the gap, and in our tests on three chalcogenides of divalent europium, whose gaps start from 4f levels, HSE06 was 1 to 1.5 eV narrower than the measured gap.", "The remaining notes are on the crystal's structure and ground state.", "r²SCAN puts Eu's filled 4f levels too high, which narrows the gap of a compound of divalent Eu or closes it, and its volume can be 5% too small. It also binds trivalent Eu too weakly, by about 0.6 eV for each Eu atom beyond its usual error, in our test against measurement.", "Beside the open 4f shell of trivalent Ce, Eu or Yb, the gap in r²SCAN usually opens at the 4f levels, and was 4 to 8 times too narrow in our tests on five oxides.", "r²SCAN can choose the wrong magnetic order, or give one to a crystal that really has none."], "caution": "Some of these results are doubtful; see the notes after them.", "values": {"refractive_index_at_long_wavelengths": 1.86, "electronic_permittivity": 3.45, "refractive_index_at_589_nm": 1.91, "abbe_number": null, "onset_of_direct_absorption_at_1_per_μm_eV": 2.74, "onset_above_band_gap_eV": 0.0, "onset_of_direct_absorption_at_10_per_μm_eV": 4.96, "direct_absorption_at_589_nm_per_μm": 0, "efficiency_of_an_ideal_solar_cell_0.5_μm_thick_by_direct_absorption_percent": 6.4}, "structure": {"origin_choice": 2, "cell": {"a": 9.494}, "sites": [["Pb", "8e", 0.384, 0.384, 0.384], ["Eu", "4b", 0, 0, 0], ["Al", "12f", 0.5, 0.25, 0.75], ["O", "8e", 0.1397, 0.1397, 0.1397], ["O", "24k", 0.0925, 0.0925, 0.7628]], "relaxed_in": "r²SCAN", "starting_structure": "a measured one from the Crystallography Open Database"}, "ground_state": {"method": "r²SCAN", "program": "dft", "energy_above_hull_meV_per_atom": 16, "magnetic_order": "ferromagnetic", "kind_of_order_is_decided_in_this_method": false}, "notes_on_the_results": {"notes": ["Every transition is moved up by 2.12 eV, which makes the least direct gap 2.74 eV, as in HSE06. That is also its band gap.", "The transition across r²SCAN's least direct gap, at Γ, is forbidden or nearly so: its Kane energy 2|p|²/m is under 0.01 eV. No transition at that point up to 3.0 eV higher has a mean Kane energy of 1 eV.", "Up to 10 eV, the mean ε₂, smoothed by 0.1 eV, has peaks of 0.67 at 4.6 eV and 5.5 at 8.4 eV.", "The index rises by 0.0674 from 656 to 486 nm, for an Abbe number of 13.5, which doesn't count, since the crystal absorbs at or near those wavelengths.", "Sunlight (AM1.5G) offers 3.6 mA/cm² above the band gap of 2.74 eV, of which a film 500 nm thick on a mirror, with no reflection at its front, absorbs 2.9. With only the radiative loss of a perfect absorber with that gap, a film's efficiency would be 6.4%. That is as uncertain as the absorption near the edge.", "The shift exceeds the gap that it corrects, so the strength of the absorption near the edge is uncertain. Where that absorption is strong, the index is uncertain too, even at long wavelengths. In a magnet one shift for all transitions is crude, and those within an ion's own shell, which colour many such crystals, are missing. With Pb, spin–orbit coupling could lower the edge by anything from almost nothing to about 1.2 eV, and no value from this spectrum is corrected for that. If p, d or f levels of Pb form a band edge, spin–orbit coupling mixes them, which can brighten a weak or forbidden transition, though not one that parity forbids. r²SCAN misplaces the f levels of Eu, so the transitions from or to them are unreliable.", "The remaining notes are on the crystal's structure and ground state.", "Its Eu has a moment of about 6 μB, which marks it as trivalent, or nearly so. The real trivalent ion has no moment in its ground state, since its orbital moment, which is left out here, cancels its spin. r²SCAN also puts its one empty majority-spin 4f level at or just above the Fermi level, which closes any real gap or makes it far too narrow.", "The magnetic order is undecided, since the lowest states are too close to rank with confidence.", "The gap depends on the order: in r²SCAN and on the same k-points, another state, with opposed spins and no net moment, has a gap that is 0.06 eV wider.", "The ground state's band edges weren't searched for again with spin–orbit coupling, so its gap with that may be too wide."]}, "run_times": {"this_property": ["HSE06 single point (56 atoms, 2×2×2 k-mesh, spin-polarised): 43 s on 32 vCPUs (AMD EPYC).", "r²SCAN single point with independent-particle optics (56 atoms, 54 k-points, 441 bands, k·p interpolation between the k-points, spin-polarised): 1.9 min on 16 vCPUs (AMD EPYC).", "r²SCAN single point with independent-particle optics (56 atoms, 54 k-points, 1 k-point for the optics, 121 empty bands, spin-polarised): 1.9 min on 16 vCPUs (AMD EPYC).", "Together these used 82 vCPU-minutes."]}}